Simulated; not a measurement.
{"formula": "Nb6MnRh", "space_group": "Pm-3", "property": "surface energy and work function", "of": {"face": "(1 0 0)", "terminations": ["Nb2Mn, with Nb at 1.29 Å beneath it as cut", "Nb, with Nb2Rh at 1.29 Å beneath it as cut"]}, "method": {"name": "r²SCAN on a slab", "program": "dft", "known_error": "In our r²SCAN tests on four faces of Fe and Ni, work functions were 0.25 to 1.0 eV too low, and Fe's mean surface energy matched measurement; other magnets' are untested."}, "notes": ["The slab was started in the crystal's magnetic order, and no other was tried at the face.", "The surface stress is rough: in our test on one face of a metal, it went from 0.8 to 1.9 N/m with the mesh and the thickness.", "The moments are sizes, for each element's outermost atoms, however deep those lie. Each is within a sphere whose radius is about 0.4 of its atom's shortest bond, so a change in that bond at the face changes the value by that alone.", "The cut breaks 33.9 Nb–Nb (2.58 to 3.16 Å), 15.1 Nb–Mn (2.88 Å) and 7.5 Nb–Rh (2.88 Å) bonds per nm², for the two new faces together.", "The slab's two sides differ, so its energy and stress are their means, and any pair of numbers is in the order of the terminations.", "The slab is bare and stoichiometric. A learned potential (PET-OMat) chose its cut and starting positions, from which r²SCAN relaxed it, with its middle held. A reconstruction may have been missed, and no other thickness was tried.", "The remaining notes are on the crystal's structure and ground state.", "r²SCAN can give a metal moments that are too large, or that the real one lacks, and can choose the wrong order."], "structure": {"cell": {"a": 5.153}, "sites": [["Nb", "6f", 0.2506, 0, 0.5], ["Mn", "1a", 0, 0, 0], ["Rh", "1b", 0.5, 0.5, 0.5]], "relaxed_in": "r²SCAN", "starting_structure": "a calculated one, made by putting other elements into a structure from the Materials Project or the Crystallography Open Database and relaxing it with the learned potential PET-OMat", "slab": {"atoms": 32, "thickness_A": 10.3, "surface_cell": {"a": 7.29, "b": 7.29, "gamma": 90.0}}}, "values": {"mean_surface_energy_J_per_m2": 2.55, "work_function_eV": [4.28, 3.84], "mean_tensile_surface_stress_averaged_over_directions_N_per_m": 2.7, "outer_atoms_move_out_from_slab_middle_A": [{"Nb": -0.16, "Mn": 0.04}, {"Nb": -0.14}], "moment_within_spheres_of_topmost_atoms_μB": [{"Mn": 3.96}, {"Mn": 3.25}], "their_moment_within_spheres_in_the_crystal_μB": [{"Mn": 3.31}, {"Mn": 3.31}]}, "ground_state": {"method": "r²SCAN", "program": "dft", "energy_above_hull_meV_per_atom": 4, "magnetic_order": "antiferromagnetic"}, "notes_on_the_results": {"notes": ["Another cut of this face gives 2.56 J/m², as the mean of its two sides."]}, "run_times": {"this_property": ["The learned potential PET-OMat, first guess at the structure, which DFT may not use (16 atoms): 10 s on 4 vCPUs (AMD EPYC).", "The learned potential PET-OMat, screening and relaxations of candidate slabs, 4 runs (at most 96 atoms): from 41 s (1 face) to 3.9 min (7 faces) on 16 vCPUs, summing to 6.4 min.", "r²SCAN relaxation in a fixed cell, 5 runs (spin-polarised, cell with vacuum): from 7.1 min (48 atoms, 20 k-points, 8 steps) to 31 min (48 atoms, 20 k-points, 20 steps) on 16 vCPUs (Intel Xeon), summing to 73 min.", "r²SCAN single point, 9 runs (spin-polarised): from 96 s (16 atoms, 832 k-points) to 21 min (64 atoms, 32 k-points, cell with vacuum) on 16 vCPUs (Intel Xeon), summing to 81 min.", "Together these used 43 vCPU-hours.", "These runs were for 5 cuts of its faces together."]}}